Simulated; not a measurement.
{"formula": "KNd2CuS4", "space_group": "Cmcm", "property": "dielectric response", "method": {"name": "r²SCAN perturbation theory, at 0 K", "program": "our DFT code", "known_error": "In our tests against measurements, in r²SCAN, electronic permittivities over 5, in transition metals' compounds, were typically 16% too high (12 crystals), and static ones under 20 in those compounds were 13% off (10, mostly measured at room temperature), but no tested crystal had 4f in the core without being an oxide."}, "notes": ["In our tests on crystals that have gaps under 1.5 eV and no Pb or Bi, the electronic permittivity was up to 40% off.", "Our six compounds of Cu had electronic permittivities 15 to 38% too high.", "The indices and the reflectance, at normal incidence, hold well below the gap and above the vibrations, and the polarisability is by Clausius and Mossotti's relation. A single permittivity is a mean over directions, and the single index and the reflectance follow from the mean electronic permittivity. The principal indices are listed lowest first, and the birefringence is their spread.", "Tensors have x along a and y in the plane of a and b, and a Born tensor is that of the atom at its site's listed position, with a row for each direction of the field. An element's sites are numbered in the structure's order.", "The listed frequencies are harmonic, at Γ and transverse, with each degenerate set given once. Stability away from Γ wasn't calculated.", "The remaining notes are on the crystal's structure and ground state.", "Nd is calculated as trivalent, with its 4f electrons held in the core, so their moment and levels are left out. Its PAW file is pslibrary's, regenerated with an added f projector that was set by agreement with VASP.", "r²SCAN puts Cu's and Ag's filled d levels too high, so such a compound's gap is typically 0.6 to 1.1 eV too narrow, and can close."], "caution": "Some of these results are doubtful; see the notes after them.", "values": {"static_permittivity": 14.9, "electronic_permittivity": 5.92, "ionic_permittivity": 8.96, "refractive_index": 2.43, "principal_refractive_indices": [2.287, 2.465, 2.542], "birefringence": 0.254, "reflectance_below_the_gap": 0.174, "electronic_polarisability_Å3_per_formula_unit": 29.3, "static_permittivity_tensor": [[15.3, 0, 0], [0, 11.7, 0], [0, 0, 17.6]], "electronic_permittivity_tensor": [[6.08, 0, 0], [0, 5.23, 0], [0, 0, 6.46]], "born_charges_e": [{"site": "K", "mean": 1.26, "tensor": [[1.1, 0, 0], [0, 1.52, 0], [0, 0, 1.16]]}, {"site": "Nd", "mean": 4.12, "tensor": [[4.4, 0, 0], [0, 3.52, -0.02], [0, 0.29, 4.45]]}, {"site": "Cu", "mean": 0.35, "tensor": [[0.57, 0, 0], [0, 0.4, 0], [0, 0, 0.08]]}, {"site": "S1", "mean": -2.88, "tensor": [[-3.68, 0, 0], [0, -3.2, 0.98], [0, 0.91, -1.77]]}, {"site": "S2", "mean": -2.24, "tensor": [[-1.76, 0, 0], [0, -1.43, 0], [0, 0, -3.52]]}, {"site": "S3", "mean": -2.37, "tensor": [[-2.52, 0, 0], [0, -2.17, 0.37], [0, 0.51, -2.42]]}], "infrared_active_frequencies_cm-1": [35, 75, 82, 85, 97, 103, 118, 125, 126, 131, 183, 205, 212, 212, 227, 237, 247, 257, 266, 318, 321], "permittivity_that_each_adds": [0.7, 0.1, 1.02, 0.2, 0.04, 0.01, 0.08, 0.33, 0.46, 0.02, 2.88, 0.09, 0.68, 1.2, 0.0, 0.59, 0.22, 0.33, 0.02, 0.0, 0.01], "other_optical_frequencies_cm-1": [47, 62, 78, 81, 82, 82, 95, 104, 109, 118, 127, 136, 148, 187, 196, 216, 223, 225, 226, 235, 251, 279, 295, 316], "highest_polar_longitudinal_frequency_cm-1": 326}, "structure": {"cell": {"a": 4.067, "b": 13.876, "c": 14.003}, "sites": [["K", "4c", 0, 0.1068, 0.25], ["Nd", "8f", 0, 0.3652, 0.0622], ["Cu", "4c", 0, 0.8371, 0.25], ["S", "4a", 0, 0, 0], ["S", "4c", 0, 0.4294, 0.25], ["S", "8f", 0, 0.2634, 0.6159]], "relaxed_in": "r²SCAN", "starting_structure": "a measured one from the Crystallography Open Database"}, "ground_state": {"method": "r²SCAN", "program": "our DFT code", "energy_above_hull_meV_per_atom": 0, "magnetic_order_without_4f_moments": "none"}, "notes_on_the_results": {"notes": ["The least direct gap is only 1.15 eV in r²SCAN, whose gaps are usually too narrow, so the electronic permittivity and the figures that grow with it may be too large. In our tests r²SCAN's ε∞ was 7% above measurement in GaAs, but 29% in Cu₂O, whose band edge has d states.", "Of the 8.96 that the ions add to the mean permittivity, 2.88 comes from the vibration at 183 cm⁻¹ (kinetic energy 75% S and 17% Nd), 1.20 from that at 212 cm⁻¹ (75% S, 13% Cu and 11% Nd) and 1.02 from that at 82 cm⁻¹ (61% K, 20% Nd and 17% S). The lowest vibration that adds 0.1 or more is at 35 cm⁻¹ (61% Nd, 27% S and 11% K), and adds 0.70. The polar vibrations' mean frequency, weighted by what each adds and taken over inverse squares, is 96 cm⁻¹.", "The lowest optical vibration's kinetic energy is 61% Nd, 27% S and 11% K, and the highest one's 98% S.", "The structure's symmetry forbids piezoelectricity."]}, "run_times": {"this_property": ["Our DFT code, r²SCAN DFPT Γ-point phonons, permittivity and Born charges with their ground state (16 atoms, 80 k-points, 320-point k-mesh for the field's response in a reduced basis): 23 min on 16 vCPUs (AMD EPYC)."]}}